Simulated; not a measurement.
{"formula": "BaTiGe3O9", "space_group": "P-6c2", "property": "relaxed structure and formation energy", "method": {"name": "r²SCAN", "program": "dft", "known_error": "On oxides and halides in our tests, it missed measured formation enthalpies by 0.07 eV per atom and volumes by 1% on average. Its competing phases and elements may have used any of our builds. Put on one zero, their energies agreed within 0.13 meV per atom in nine of ten, but about one magnetic run in fifty ended in another state."}, "notes": ["A learned potential took the relaxation's first steps, and DFT finished it. No distortion of lower symmetry was looked for, except any that an order of spins or orbitals brings, so the crystal may be unstable against one.", "The hull is built from a list of measured and predicted phases of these elements, in the same method. Most of those were relaxed by a learned potential and then loosely by DFT, which in a few left the potential's cell as it was.", "In our tests the cohesive energies of 22 transition metals missed by 0.4 eV per atom on average, and a compound carries its elements' errors in proportion.", "A label such as O1 counts that element's sites, in the structure's order.", "The formation energy is relative to bcc Ba, ω-Ti (lower in r²SCAN than its usual form), diamond Ge and O₂ molecules.", "Our list of phases has no other structure of this formula, so none was compared.", "The relaxed crystal is itself among the listed phases, one from the Materials Project.", "In a wide-gap oxide of Ti, V, Nb, Ta, Mo or W, the gap in r²SCAN is typically 0 to 15% below the measured edge of absorption, by our tests."], "structure": {"cell": {"a": 6.825, "c": 10.201}, "sites": [["Ba", "2a", 0, 0, 0], ["Ti", "2c", "1/3", "2/3", 0], ["Ge", "6k", 0.4448, 0.0329, 0.25], ["O", "6k", 0.3929, 0.2634, 0.25], ["O", "12l", 0.1088, 0.4199, 0.1078]], "relaxed_in": "r²SCAN", "before_relaxation": {"source": "a calculated one from the Materials Project", "space_group": "P-6c2", "cell": {"a": 6.924, "c": 10.255}, "sites": [["Ba", "2a", 0, 0, 0], ["Ti", "2c", "1/3", "2/3", 0], ["Ge", "6k", 0.448, 0.0344, 0.25], ["O", "6k", 0.3919, 0.2613, 0.25], ["O", "12l", 0.1065, 0.4213, 0.1069]]}}, "values": {"formation_energy_eV_per_atom": -2.399, "energy_above_hull_meV_per_atom": 19, "cohesive_energy_eV_per_atom": 5.54, "band_gap_eV": 3.71, "gap_is_direct": false, "least_direct_gap_eV": 3.78, "density_g_per_cm3": 4.42, "volume_Å3_per_atom": 14.69, "magnetic_order": "none", "dimensions_of_bonding": 3, "is_polar": false, "nearest_neighbours_Å": {"Ge–O": 1.73, "Ti–O": 1.95, "Ba–O": 2.8}, "neighbours": {"Ba": "12 O (6 at 2.80 and 6 at 3.48 Å)", "Ti": "6 O at 1.95 Å [TiO₆ octahedron, angles 83 to 94°]", "Ge": "4 O (2 at 1.73, 1 at 1.76 and 1 at 1.78 Å) [GeO₄ tetrahedron, angles 102 to 114°]", "O1": "2 Ge at 1.76 and 1.78 Å (129° apart) and 2 Ba at 3.48 Å", "O2": "1 Ge at 1.73 Å, 1 Ti at 1.95 Å (Ge–O–Ti 133°) and 1 Ba at 2.80 Å"}, "shortest_distances_of_other_pairs_Å": {"Ge–Ge": 3.19, "Ti–Ge": 3.38, "Ba–Ge": 3.88, "Ba–Ti": 3.94}, "lowest_mixture_of_other_formulas": [{"formula": "BaGe4O9", "space_group": "P321", "share_of_atoms": 0.75, "formation_energy_eV_per_atom": -2.097, "structure_is_from": "the Materials Project"}, {"formula": "Ba2Ti9O20", "space_group": "P-1", "share_of_atoms": 0.166, "formation_energy_eV_per_atom": -3.375, "structure_is_from": "the Materials Project"}, {"formula": "Ba4Ti13O30", "space_group": "Cmce", "share_of_atoms": 0.084, "formation_energy_eV_per_atom": -3.389, "structure_is_from": "the Materials Project"}], "energy_above_that_mixture_meV_per_atom": 19}, "notes_on_the_results": {"notes": ["Through its 12 O, Ba shares faces with 2 Ba, edges with 3 Ti and 6 Ge, and corners with 6 Ge. Through its 6 O, Ti shares edges with 3 Ba, and corners with 6 Ge. Through its 4 O, Ge shares edges with 2 Ba, and corners with 2 Ba, 2 Ti and 2 Ge (Ge–O–Ge 129°).", "No moments survive from a start with parallel spins.", "The band gap is indirect, from K to Γ. The least direct gap lies at K."]}, "run_times": {"relaxation_and_ground_state": ["The learned potential PET-MAD, first guess at the structure, which DFT may not use (28 atoms): 16 s on 4 vCPUs (AMD EPYC).", "r²SCAN single point, 2 runs (28 atoms): 52 s (48 k-points, spin-polarised) and 64 s (144 k-points) on 4 vCPUs (AMD EPYC).", "r²SCAN relaxation (28 atoms, 48 k-points, 4 steps): 11 s on 16 vCPUs (AMD EPYC).", "r²SCAN single point with band energies (28 atoms, 48 k-points, bands at 22 k-points): 13 s on 16 vCPUs (AMD EPYC).", "r²SCAN single point with band energies (28 atoms, 48 k-points, bands at 12 k-points): 36 s on 4 vCPUs (AMD EPYC).", "Together these used 18 vCPU-minutes."]}}